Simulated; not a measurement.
{"title": "Selective deposition: a molecule's loss from a full layer of Et₂S [diethyl sulfide] on bare Mo(110), by H₂ [hydrogen]", "notation": "A star marks what is bound to the surface. Where an atom or a bond is called the face's, it may be the layer's.", "scope": "Only a few sorts of loss were searched, and “the by-product” is whatever leaves the layer. The co-reactant has to react within the layer. Any that splits elsewhere on the metal and diffuses in is left out. No other isomer of what leaves was searched.", "series": [{"series": "Selective deposition: a molecule's loss from a layer of Et₂S [diethyl sulfide] on each surface, by H₂ [hydrogen]", "what_changes": "the surface"}, {"series": "Selective deposition: a molecule's loss from a layer of each inhibitor on bare Mo(110), by H₂ [hydrogen]", "what_changes": "the inhibitor"}, {"series": "Selective deposition: a molecule's loss from a layer of Et₂S [diethyl sulfide] on bare Mo(110), by each co-reactant", "what_changes": "the co-reactant"}], "method": {"slab": "The slab was cut from the bulk crystal, with 4 atomic layers. The lowest 2 are held at the bulk's places. Its pattern was then repeated in a wider cell. It carries a layer of C₂H₅S and C₂H₅ from Et₂S, held by S–Mo bonds (Et₂S → C₂H₅S* + C₂H₅*), with 4 in the cell, or 2.6 per nm². Learned potentials proposed that packing, and it's full by our own criterion. For each sort of loss up to three molecules were tried, from the half that the potential finds better held (or the nearest pairs, for a disulfide), and the easiest is given. A weaker one may go sooner, and the last ones later. For this record DFT relaxed all but the 44 held atoms of the slab's 148 (Mo₈₈C₁₆H₄₀S₄), in a periodic cell of 12.96 by 13.34 Å at 117° (1.54 nm²) that is 27.5 Å high.", "dft": "Plane-wave PAW DFT, with a cutoff of 510 eV (around which the plane waves fade out), a 2×2 mesh of k-points shifted from Γ by 0.5 and 0.5 of a step, Gaussian smearing of 0.2 eV and a dipole correction. Each gas is one molecule in a box, at the same cutoff. Structures were converged on r²SCAN+rVV10's own forces, to 0.03 eV/Å unless a doubt says otherwise, by our optimiser, in which a learned potential only chooses the next point. Each energy is then a single point with a search for lower electronic states, magnetic ones included. The values in optB88-vdW, rev-vdW-DF2 and RPBE are such single points on r²SCAN+rVV10's structures, and not those methods' own minima or saddles. RPBE has no dispersion term, so can put a state that dispersion binds, as it does a large adsorbed molecule, far too high.", "search_for_poses": "The bound state is the lowest unreacted one that the searches for reactions met, so only places near the reacting sites were tried.", "search_for_reactions": "The sorts of reaction were chosen by rule, from the molecule's groups and the face's sites. Each was searched with the potential PET-MAD (PET-MAD-S 1.6, learned from r²SCAN without spin), with D3(BJ) added, from many docked starts at a few sites of each kind, by climbing from half-made bonds and by driving them. DFT followed the likeliest paths of the likeliest sorts, going by their tops and by how firmly their products are held. A product is its own path's, and a lower one may lie at another site. A saddle has a negative curvature in DFT, and was followed down on both sides. No barrier was searched for between the gas, the bound state and a path's own start. A lower path, or another reaction altogether, may exist.", "warnings": "The optimiser's points go through the program's interface for dynamics, which can warn of a trajectory's energy whenever the search jumps to an unrelated structure. A real change of electronic state at a given structure shows against its single point, and is then listed as a doubt.", "states": "All of these are r²SCAN+rVV10's, unless a key names another method. An atom's number is its place in the cell, and a bonded neighbour is any atom within about 1.3 times the sum of the covalent radii, which at a saddle can be a mere contact. Energies count from the surface before the step, with any arriving gas far away. An imaginary wavenumber is from DFT's curvature along a direction that the optimiser's model gave, so its size is a lower limit. Where a molecule has no bound empty level, its LUMO is a state of its box. The dipole is the whole cell's, and is positive where its positive end is on top. Lists of vibrations hold the other atoms still, and so can give a smaller imaginary one. Positions are those of the molecule and the atoms that hold it, with the vacuum along +z."}, "known_errors": ["This method's transition states missed our check against measurements: r²SCAN+rVV10 put 18 of 19, mostly of small molecules on silicon and metals, lower against the gas than experiments do, and was off by 0.38 eV on average (76% of their mean size, or 3.7 decades in a rate at 250 °C), and rev-vdW-DF2 by 0.30 eV (59%). A second check judged r²SCAN+rVV10's mean errors by pass marks that we fixed beforehand. Its measurements are mostly of small molecules, and its desorptions mostly of weakly bound ones, near 200 K. The 55 free-energy barriers to desorption from metals were 22% off, mostly too high, which passes, but is no better than guessing one value for all (rev-vdW-DF2 was 30% off, mostly too low, and misses). Without Au and Ag r²SCAN+rVV10's error is 32%, which would miss. The 31 on bare oxides and graphite were 18% off, which passes (rev-vdW-DF2 was 29% off, and misses). The 20 prefactors of desorption were 1.5 decades off, mostly too high, which only just passes, but is no better than guessing one value for all. The 16 free-energy barriers to a first reaction on metals were 26% off, mostly too low, which misses (rev-vdW-DF2 was 26% off, mostly too low, and misses). The 14 free-energy barriers to a layer's decomposition on metals were 51% off, mostly too high, which misses, and is no better than guessing one value for all (rev-vdW-DF2 was 50% off, and misses). The worst was four times too high, in a perfect layer that left its fragments no free site, and 3 more layers gave no value. The 10 chances that a precursor reacts at a collision were 4.2 decades off, too high in 8, which misses, and is no better than guessing one value for all (rev-vdW-DF2 was 4.0 decades off, too high in 8, and misses). About half of those references are our estimates from the dose that saturates a face, whereas the calculation is for its best site. The 12 chances that H₂ or CH₄ reacts at a collision with a metal were 1.6 decades off, too high in 12, which passes (rev-vdW-DF2 was 1.0 decades off, too high in 10, and passes). The 43 full layers' densities were 27% off, which misses. On metals the outcome was right for 42 of 43 molecules that react on heating, and 18 of 27 that leave whole, which misses. Another 5 of its slowest cases hadn't ended. No rate was checked for a precursor of Mo, Ru or Hf, on a native oxide, or for any precursor on a layer.", "Outside the rates, energies are electronic ones, extrapolated to no smearing, with no zero-point, thermal or entropy terms and no spin–orbit coupling. They hold for this slab and coverage, and the slab's size wasn't varied for this case.", "The layer is one small, perfect patch, and its neighbours' rearranging adds noise to every energy. A molecule beside a gap, a step or an earlier loss may go much sooner. One that has made further bonds to the face or to its neighbours, which this layer leaves out, may go much later.", "These are calculated steps on ideal slabs, and no forecast of whether or where a film grows, even where the methods agree. A rule that we built on such steps called 22 of 50 published cases of selective deposition rightly (44%), where always saying “no selectivity” gets 25."], "doubts": ["Some of these results are doubtful; see the notes after them."], "binding": {"reference": "The binding counts from another form of the surface, 0.04 eV below the prepared one in r²SCAN+rVV10, which was met in this search, so that the surface's own rearrangement isn't taken for binding. “The surface alone” below is that form, whose levels and dipole can differ from the prepared one's.", "value": {"quantity": "adsorption energy, which is negative where it binds. With its sign turned it's the barrier to desorption, if none lies in the way of adsorption", "eV": {"r²SCAN+rVV10": -0.04, "optB88-vdW": -0.09, "rev-vdW-DF2": -0.07, "RPBE": -0.04}, "agreement": "The slab's 3 methods with dispersion agree on the sign, and span 0.05 eV, about a value near zero. RPBE, without dispersion, has the same sign as r²SCAN+rVV10."}, "held_by": "no bond or hydrogen bond, going by distances", "shortest_distances_Å": {"its H to the face's H": 2.63}, "states": {"the surface alone": {"bonded_neighbours_Å": {"H95": "C90 1.09", "H147": "C143 1.10"}, "bader_charges_e": {"H95": 0.01, "H147": -0.03}, "work_function_eV": 2.59, "dipole_e_Å": 1.91}, "the free molecule": {"bonded_neighbours_Å": {"H149": "H150 0.74"}, "bader_charges_e": {"H149": 0.0}, "homo_lumo_gap_eV": {"r²SCAN+rVV10": 10.91}}, "the bound molecule": {"bonded_neighbours_Å": {"H95": "C90 1.09", "H147": "C143 1.10", "H149": "H150 0.74"}, "bader_charges_e": {"H95": 0.02, "H147": -0.03, "H149": 0.01, "sum over the atoms from the gas": 0.0}, "work_function_eV": 2.6, "dipole_e_Å": 1.91}}, "vibrations": {"method": "r²SCAN+rVV10, harmonic, with imaginary wavenumbers written as negative", "moving_atoms": "H2", "zero_point_energy_less_the_reactants_eV": 0.03, "wavenumbers_per_cm": [4398, 151, 119, 108, 95, 67]}, "positions_Å": "C90 0.45 9.97 16.23; H95 -0.39 10.64 16.44; C143 -1.80 13.26 15.49; H147 -1.69 13.77 16.46; H149 0.12 12.72 18.05; H150 0.47 12.64 18.70"}, "reactions": [{"sort": "the group's replacement by the co-reactant", "equation": "C₂H₅S* + H₂ → C₂H₆S + H*", "reacting_bonds": {"where_the_path's_search_began": "at a Mo atom bonded to ten Mo and one S, for the first molecule that was tried", "bonds_to_form": ["H150–S121"], "bonds_to_break": ["H149–H150"], "pairs_that_the_search_drew_together": ["H149–Mo70"], "bonds_free_to_break_or_stay": ["S121–Mo67", "S121–Mo70", "S121–Mo75"]}, "outcome": "Two saddles were found on the path.", "doubts": ["Some of these results are doubtful; see the notes after them."], "reference": "Its energies count from another form of the surface, 0.04 eV below the prepared one in r²SCAN+rVV10.", "values": [{"quantity": "barrier, from the bound molecule to the highest saddle", "eV": {"r²SCAN+rVV10": 0.52, "optB88-vdW": 0.66, "rev-vdW-DF2": 0.58, "RPBE": 0.8}, "agreement": "The slab's 3 methods with dispersion span 0.14 eV, or 27% of r²SCAN+rVV10's value."}, {"quantity": "energy of the highest saddle, from the reactants apart", "eV": {"r²SCAN+rVV10": 0.47, "optB88-vdW": 0.57, "rev-vdW-DF2": 0.51, "RPBE": 0.76}, "agreement": "The slab's 3 methods with dispersion agree on the sign, and span 0.10 eV, or 21% of r²SCAN+rVV10's value. RPBE, without dispersion, has the same sign as r²SCAN+rVV10."}, {"quantity": "largest rise to a saddle on the path itself, between the two states that give it in r²SCAN+rVV10", "definition": "The energy of saddle 2 less that of intermediate 1. It's the path's largest rise from a minimum to a later saddle.", "eV": {"r²SCAN+rVV10": 1.72, "optB88-vdW": 1.67, "rev-vdW-DF2": 1.63, "RPBE": 1.7}, "agreement": "The slab's 3 methods with dispersion span 0.09 eV, or 5% of r²SCAN+rVV10's value."}, {"quantity": "reaction energy with all the products on the surface, from the reactants apart", "eV": {"r²SCAN+rVV10": 0.26, "optB88-vdW": 0.38, "rev-vdW-DF2": 0.37, "RPBE": 0.69}, "agreement": "The slab's 3 methods with dispersion agree on the sign, and span 0.12 eV, or 46% of r²SCAN+rVV10's value. RPBE, without dispersion, has the same sign as r²SCAN+rVV10."}, {"quantity": "reaction energy with the by-product in the gas, from the reactants apart", "eV": {"r²SCAN+rVV10": 1.87, "optB88-vdW": 1.83, "rev-vdW-DF2": 1.8, "RPBE": 0.85}, "agreement": "The slab's 3 methods with dispersion agree on the sign, and span 0.07 eV, or 4% of r²SCAN+rVV10's value. RPBE, without dispersion, has the same sign as r²SCAN+rVV10."}, {"quantity": "desorption energy of the by-product, which includes the surface's relaxation afterwards, with no barrier searched for", "eV": {"r²SCAN+rVV10": 1.61, "optB88-vdW": 1.45, "rev-vdW-DF2": 1.43, "RPBE": 0.16}, "agreement": "The slab's 3 methods with dispersion agree on the sign, and span 0.18 eV, or 11% of r²SCAN+rVV10's value. RPBE, without dispersion, has the same sign as r²SCAN+rVV10."}], "states": [{"state": "the path's start", "is": "a minimum", "energy_eV": -0.01, "lengths_Å": {"H150–S121": 5.84, "H149–H150": 0.74, "H149–Mo70": 5.92, "S121–Mo67": 2.44, "S121–Mo70": 2.47, "S121–Mo75": 2.43}, "other_bonds_since_the_reactants": "Mo74–H116 parted"}, {"state": "saddle 1", "is": "a saddle", "energy_eV": 0.47, "lengths_Å": {"H150–S121": 4.16, "H149–H150": 0.77, "H149–Mo70": 2.72, "S121–Mo67": 2.43, "S121–Mo70": 2.46, "S121–Mo75": 2.44}, "angles_deg": {"H149–H150–S121": 20, "Mo67–S121–H150": 112, "Mo70–S121–H150": 56, "Mo75–S121–H150": 127}, "imaginary_wavenumber_per_cm": 450, "bonded_neighbours_Å": {"Mo67": "S121 2.43, 10 Mo at 2.65 to 3.19", "Mo70": "S121 2.46, 10 Mo at 2.64 to 3.22", "Mo75": "S121 2.44, 10 Mo at 2.66 to 3.16", "S121": "C120 1.87, Mo67 2.43, Mo75 2.44, Mo70 2.46", "H149": "H150 0.77", "H150": "H149 0.77"}, "bader_charges_e": {"Mo67": 0.2, "Mo70": 0.1, "Mo75": 0.17, "S121": -0.7, "H149": -0.03, "H150": -0.04}, "work_function_eV": 2.68, "dipole_e_Å": 1.84, "other_bonds_since_the_reactants": "Mo74–C113 and Mo74–H116 parted"}, {"state": "intermediate 1", "is": "a minimum", "energy_eV": -1.3, "lengths_Å": {"H150–S121": 3.62, "H149–H150": 2.13, "H149–Mo70": 1.93, "S121–Mo67": 2.41, "S121–Mo70": 2.49, "S121–Mo75": 2.44}, "bonded_neighbours_Å": {"Mo67": "S121 2.41, 10 Mo at 2.65 to 3.20", "Mo70": "H149 1.93, H150 2.04, S121 2.49, 10 Mo at 2.71 to 3.20", "Mo75": "S121 2.44, 10 Mo at 2.65 to 3.17", "S121": "C120 1.86, Mo67 2.41, Mo75 2.44, Mo70 2.49", "H149": "Mo80 1.92, Mo70 1.93, Mo74 1.98", "H150": "Mo73 1.92, Mo74 2.01, Mo70 2.04"}, "bader_charges_e": {"Mo67": 0.21, "Mo70": 0.4, "Mo75": 0.19, "S121": -0.68, "H149": -0.46, "H150": -0.46}, "work_function_eV": 2.7, "dipole_e_Å": 1.82, "other_bonds_since_the_reactants": "Mo70–H150, Mo73–H150, Mo74–H149, Mo74–H150 and Mo80–H149 formed, and Mo74–C113 and Mo74–H116 parted"}, {"state": "saddle 2", "is": "a saddle", "energy_eV": 0.42, "lengths_Å": {"H150–S121": 1.48, "H149–H150": 2.14, "H149–Mo70": 1.9, "S121–Mo67": 2.37, "S121–Mo70": 2.69, "S121–Mo75": 2.4}, "angles_deg": {"H149–H150–S121": 119, "Mo67–S121–H150": 109, "Mo70–S121–H150": 52, "Mo75–S121–H150": 116}, "imaginary_wavenumber_per_cm": 127, "bonded_neighbours_Å": {"Mo67": "S121 2.37, 10 Mo at 2.65 to 3.20", "Mo70": "H149 1.90, H150 2.13, 10 Mo at 2.67 to 3.20, S121 2.69", "Mo75": "S121 2.40, 10 Mo at 2.66 to 3.15", "S121": "H150 1.48, C120 1.87, Mo67 2.37, Mo75 2.40, Mo70 2.69", "H149": "Mo70 1.90, Mo80 1.99, Mo74 2.00", "H150": "S121 1.48, Mo70 2.13"}, "bader_charges_e": {"Mo67": 0.17, "Mo70": 0.21, "Mo75": 0.16, "S121": -0.42, "H149": -0.48, "H150": -0.09}, "work_function_eV": 2.57, "dipole_e_Å": 1.94, "other_bonds_since_the_reactants": "Mo74–H149 and Mo80–H149 formed, and Mo74–H116 parted"}, {"state": "the path's end", "is": "a minimum", "energy_eV": 0.26, "lengths_Å": {"H150–S121": 1.37, "H149–H150": 2.68, "H149–Mo70": 1.9, "S121–Mo67": 2.43, "S121–Mo70": 3.14, "S121–Mo75": 2.43}, "bonded_neighbours_Å": {"Mo67": "S121 2.43, 10 Mo at 2.67 to 3.19", "Mo70": "H149 1.90, 10 Mo at 2.59 to 3.17", "Mo75": "S121 2.43, 10 Mo at 2.66 to 3.16", "S121": "H150 1.37, C120 1.86, Mo75 2.43, Mo67 2.43", "H149": "Mo70 1.90, Mo80 2.02, Mo74 2.03", "H150": "S121 1.37"}, "bader_charges_e": {"Mo67": 0.15, "Mo70": 0.15, "Mo75": 0.15, "S121": -0.28, "H149": -0.5, "H150": -0.05}, "work_function_eV": 2.56, "dipole_e_Å": 1.94, "other_bonds_since_the_reactants": "Mo74–H149 and Mo80–H149 formed, and Mo74–C113 and Mo74–H116 parted"}, {"state": "the surface after the step", "is": "a minimum", "lengths_Å": {"H149–Mo70": 1.9}, "bonded_neighbours_Å": {"Mo67": "10 Mo at 2.62 to 3.15", "Mo70": "H149 1.90, 10 Mo at 2.62 to 3.20", "Mo75": "10 Mo at 2.63 to 3.15", "H149": "Mo70 1.90, Mo80 2.00, Mo74 2.03"}, "bader_charges_e": {"Mo67": -0.05, "Mo70": 0.1, "Mo75": -0.04, "H149": -0.49}, "work_function_eV": 2.77, "dipole_e_Å": 1.76, "other_bonds_since_the_reactants": "Mo74–H149 and Mo80–H149 formed, and Mo74–H116 parted"}, {"state": "the leaving gas", "is": "a molecule of C₂H₆S", "lengths_Å": {"H150–S121": 1.34}, "bonded_neighbours_Å": {"S121": "H150 1.34, C120 1.82", "H150": "S121 1.34"}, "bader_charges_e": {"S121": 0.0, "H150": -0.06}, "homo_lumo_gap_eV": {"r²SCAN+rVV10": 5.41}}], "vibrations_at_its_top": {"method": "r²SCAN+rVV10, harmonic, with imaginary wavenumbers written as negative", "moving_atoms": "C2H10S", "zero_point_energy_less_the_reactants_eV": 0.09, "wavenumbers_per_cm": [3889, 3102, 3083, 3079, 3026, 3012, 2949, 2453, 2290, 1484, 1478, 1450, 1420, 1390, 1314, 1245, 1221, 1158, 1121, 1091, 1051, 985, 966, 756, 576, 556, 524, 482, 360, 273, 265, 226, 216, 195, 182, 129, 68, 49, -451]}, "positions_Å": {"saddle 1": "Mo67 6.16 6.52 12.60; Mo70 3.43 5.90 12.60; Mo75 5.72 3.78 12.60; C119 4.25 5.21 17.05; C120 5.44 5.54 16.18; S121 5.03 5.30 14.38; H122 3.41 5.87 16.82; H123 4.50 5.34 18.11; H124 3.92 4.18 16.90; H125 5.76 6.58 16.29; H126 6.29 4.88 16.36; H149 1.83 6.53 14.70; H150 1.19 6.73 15.08", "the surface after the step": "Mo67 6.12 6.46 12.56; Mo70 3.45 5.93 12.56; Mo74 0.74 5.39 12.67; Mo75 5.76 3.81 12.57; Mo80 3.12 3.21 12.66; H149 2.41 4.79 13.67"}, "notes_on_the_results": {"doubts": ["At saddle 1 none of the step's own bonds is clearly forming or breaking: each is either well beyond a bond's length or little changed by the unstable mode, in which H150 moves most. So it's either a very loose saddle or that of another motion on the way, such as a group's turning. Values that rest on it are this path's, and a better path may lie lower."]}}], "rates": {"about": "Rates are by transition-state theory, from each named method's energies on r²SCAN+rVV10's structures, with a value for each temperature. The spread is the range of the methods' logarithms. rev-vdW-DF2 and optB88-vdW are close kin, so their agreement shows little. Gases are ideal, with their translation, rigid rotation, symmetry number and spin. Calculated vibrations are r²SCAN+rVV10's harmonic ones, of the whole molecule and of the surface's light atoms that it engages. A small imaginary one counts as real, and any under 50 cm⁻¹ is raised to that. Every site is taken to cover 0.2 nm², to match the calculated one, to ignore its neighbours and to trap each molecule that strikes it while it's empty. Desorption follows from that by detailed balance. “At once” marks a constant over kT/h, about 10¹³ s⁻¹, where this theory fails and no spread is given. A reaction's rate is how fast an unreacted site is converted for good, if that were its only reaction. A layer's group that leaves as a molecule counts as lost only once it's in the gas. The rate includes the wait for a molecule, so it can't exceed the collisions, and methods that all reach that limit may still differ on the barrier. Tunnelling, other conformers and a weakly bound molecule's free gliding are left out, so the spread isn't the whole error. These are single steps on an ideal face, and not rates of growth.", "celsius": [150, 250, 350, 450], "gas_pressure_Pa": 10, "log10_collisions_with_a_site_per_second": [5.3, 5.2, 5.2, 5.1], "the_whole_molecule": {"vibrations": "calculated", "entropy_of_adsorption_J_per_mol_K_at_250_C_and_1_bar": -53, "desorption": {"log10_prefactor_per_second_at_250_C": 11.8, "arrhenius_activation_energy_eV_at_250_C": {"optB88-vdW": 0.0}, "log10_rate_constant_per_second": {"r²SCAN+rVV10": [12.3, 12.2, 12.1, 12.0], "rev-vdW-DF2": [12.0, 12.0, 11.9, 11.9], "optB88-vdW": [11.7, 11.8, 11.7, 11.7], "spread": [0.6, 0.4, 0.4, 0.3]}}, "log10_share_of_sites_taken_if_it_did_not_react": {"r²SCAN+rVV10": [-7.0, -7.0, -6.9, -6.9], "rev-vdW-DF2": [-6.7, -6.7, -6.7, -6.7], "optB88-vdW": [-6.5, -6.5, -6.6, -6.6], "spread": [0.5, 0.5, 0.3, 0.3]}}, "reactions": [{"equation": "C₂H₅S* + H₂ → C₂H₆S + H*", "note": "Its path passes through a minimum at -1.30 eV in r²SCAN+rVV10, and its rate includes the wait there, with another state's vibrations standing in for that minimum's.", "vibrations": "calculated", "over_its_transition_state_from_the_bound_molecule": {"log10_prefactor_per_second_at_250_C": 10.3, "arrhenius_activation_energy_eV_at_250_C": {"r²SCAN+rVV10": 0.52, "rev-vdW-DF2": 0.58, "optB88-vdW": 0.66}, "log10_rate_constant_per_second": {"r²SCAN+rVV10": [4.1, 5.3, 6.1, 6.7], "rev-vdW-DF2": [3.4, 4.7, 5.6, 6.3], "optB88-vdW": [2.4, 4.0, 5.0, 5.7], "spread": [1.7, 1.3, 1.1, 1.0]}}, "log10_reverse_rate_constant_per_second": {"r²SCAN+rVV10": [12.4, 12.9, "at once", "at once"], "rev-vdW-DF2": ["at once", "at once", "at once", "at once"], "optB88-vdW": [12.8, "at once", "at once", "at once"]}, "desorption_of_its_by_product": {"log10_prefactor_per_second_at_250_C": 18.0, "arrhenius_activation_energy_eV_at_250_C": {"r²SCAN+rVV10": 1.52, "rev-vdW-DF2": 1.34, "optB88-vdW": 1.36}, "log10_rate_constant_per_second": {"r²SCAN+rVV10": [-0.1, 3.4, 5.7, 7.4], "rev-vdW-DF2": [2.0, 5.1, 7.2, 8.6], "optB88-vdW": [1.8, 4.9, 7.0, 8.5], "spread": [2.1, 1.7, 1.5, 1.2]}}, "log10_chance_that_a_colliding_molecule_reacts_before_it_leaves": {"r²SCAN+rVV10": [-20.7, -16.4, -13.5, -11.4], "rev-vdW-DF2": [-19.8, -15.7, -12.9, -10.9], "optB88-vdW": [-20.2, -16.0, -13.2, -11.2], "spread": [0.9, 0.7, 0.6, 0.5]}, "log10_rate_per_site_per_second": {"r²SCAN+rVV10": [-20.4, -13.1, -8.6, -6.3], "rev-vdW-DF2": [-17.3, -10.9, -7.8, -5.8], "optB88-vdW": [-17.6, -11.1, -8.0, -6.0], "spread": [3.1, 2.2, 0.8, 0.5]}}]}, "notes_on_the_results": {"doubts": ["The layer is crowded, in that its weakest molecule gains 0.8 eV less than a lone one in r²SCAN+rVV10. Any one molecule's loss can relieve that, so a fast loss may only thin the layer."]}, "run_times": ["r²SCAN+rVV10 relaxation, with the learned potential PET-MAD choosing the steps, 6 runs (141 to 150 atoms): 383 to 1,183 s each on 16 vCPUs (Intel Xeon).", "r²SCAN+rVV10 single point, with a search for lower electronic states, 11 runs (141 to 150 atoms): 926 to 3,085 s each on 16 vCPUs (AMD EPYC, Intel Xeon).", "r²SCAN+rVV10 relaxation of a molecule in the DFT code, with the learned potential PET-MAD choosing the steps, 2 runs (2 to 9 atoms): 15 to 72 s each on 8 vCPUs (AMD EPYC, Intel Xeon).", "r²SCAN+rVV10 single point of a molecule in the DFT code, with a search for lower electronic states, 2 runs (2 to 9 atoms): 15 to 61 s each on 8 vCPUs (AMD EPYC, Intel Xeon).", "search for the step's paths with the learned potential PET-MAD and D3(BJ) (150 atoms): 7,128 s on 32 vCPUs (AMD EPYC).", "r²SCAN+rVV10 search for saddles and their ends in the DFT code, with the learned potential PET-MAD choosing the steps, 3 runs (150 atoms): 2,940 to 8,282 s each on 16 vCPUs (AMD EPYC, Intel Xeon).", "anneals by molecular dynamics, and relaxations with a learned potential, and not DFT (141 atoms): 26 s on one shared H100.", "rev-vdW-DF2 single point of a molecule in the DFT code, with a search for lower electronic states, 2 runs (2 to 9 atoms): 9 to 33 s each on 8 vCPUs (AMD EPYC, Intel Xeon).", "optB88-vdW single point of a molecule in the DFT code, with a search for lower electronic states, 2 runs (2 to 9 atoms): 10 to 31 s each on 8 vCPUs (AMD EPYC, Intel Xeon).", "RPBE single point of a molecule in the DFT code, with a search for lower electronic states, 2 runs (2 to 9 atoms): 5 to 16 s each on 8 vCPUs (AMD EPYC, Intel Xeon).", "rev-vdW-DF2 single point, with a search for lower electronic states (148 atoms): 563 s on 16 vCPUs (AMD EPYC).", "optB88-vdW single point, with a search for lower electronic states (148 atoms): 493 s on 16 vCPUs (AMD EPYC).", "RPBE single point, with a search for lower electronic states (148 atoms): 519 s on 16 vCPUs (AMD EPYC).", "rev-vdW-DF2 single points on 6 structures in the DFT code, with a search for lower electronic states (150 atoms): 3,566 s on 16 vCPUs (Intel Xeon).", "optB88-vdW single points on 6 structures in the DFT code, with a search for lower electronic states (150 atoms): 3,792 s on 16 vCPUs (Intel Xeon).", "RPBE single points on 6 structures in the DFT code, with a search for lower electronic states (150 atoms): 2,731 s on 16 vCPUs (AMD EPYC).", "r²SCAN+rVV10 force constants by finite differences in the DFT code, 7 runs (141 to 150 atoms): 1,409 to 7,037 s each on 16 vCPUs (AMD EPYC, Intel Xeon).", "r²SCAN+rVV10 force constants by finite differences in the DFT code, 2 runs (2 to 9 atoms): 29 to 852 s each on 8 vCPUs (AMD EPYC, Intel Xeon)."]}